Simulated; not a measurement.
{"step": "SiF2N(CH3)2* → N(CH3)2* + SiF2*", "face": "Ti₅Si₃(0001)", "about": "Part of a network of reactions for the thermal atomic layer deposition of Ti5Si3 on itself. The slab was cut from the crystal at rev-vdW-DF2's lattice (a = 7.444, c = 5.105 Å), and is 7.7 Å thick, with its lowest 53% of atoms held and Si and Ti outermost. In rev-vdW-DF2 it had the lowest surface energy of 13 endings of 3 low-index faces that aren't polar, each in its smallest cell, at chemical potentials midway between those of the film's equilibria with its two neighbouring solids. It's a magnet in rev-vdW-DF2, with up to 0.3 μB on an atom, and the learned potentials that proposed its structures take no spin. In rev-vdW-DF2's tests of this slab with Cl, CO and an adatom, a finer k-mesh than the energies' moved an energy of adsorption by up to 0.005 eV (0.2%), and more held layers by 0.08 eV (3.8%), where the percentages are of those energies' mean size. The moments lie in the slab's held underside, and the calculated crystal has none. They vary by a few μB a cell with the method and the k-mesh, at little cost in energy. r²SCAN+rVV10 would make the clean slab a stronger magnet, and 10 meV an atom lower than without spin, but that state isn't used.", "method": "Plane-wave PAW DFT in our DFT code. rev-vdW-DF2 made the structures and vibrations, from starts that learned potentials proposed, and r²SCAN+rVV10, optB88-vdW and RPBE are single points on those structures. optB88-vdW is close kin to rev-vdW-DF2, so their agreement shows little, and RPBE has no dispersion, so it binds large fragments too weakly. A star marks what is adsorbed. Each fragment is alone in its cell on a clean face, where a film that grows is crowded and rough. Energies are electronic, with no zero-point energy unless they say so. The slab is Ti54Si36, with its lowest 48 atoms held, in a cell of 1.44 nm² by 25 Å, with a dipole correction. Its k-mesh is 2×2 shifted for structures and 3×3 shifted for energies, which are extrapolated from a Gaussian smearing of 0.2 eV. Each energy had a search for lower electronic states. rev-vdW-DF2's also tested for a magnet, and the other methods have spin only where it found one. Wavenumbers are with the slab held still, so by the reduced mass the stretch of a bond to one of its atoms is too low, by up to about half where that atom is much the lighter. Reactants and products are each at their lowest found, and apart, from runs that aren't among those timed here. Atoms count as bonded within 1.22 times the sum of their covalent radii plus 0.1 Å, and hollows of different stacking aren't told apart.", "search": "The learned potential PET-MAD began 18 scans and 40 guesses with the bonds half made, and refined the lowest, which it also tried at 24 other places. Another learned potential climbed from 32 copies of the lowest tops. DFT tried 5 of the lowest paths, and a lower one may exist. Moves between sites and conformers are taken to be faster than the step. One calculator jumped between all these structures, which is the likely cause of any warning on its trajectory's energy.", "known_errors": ["Against 15 barriers of small molecules on Ru, Rh, Ir and NiAl, derived from measurements (three are those of functionals that match molecular beams, one of them RPBE), the mean absolute error was 0.41 eV (46% of the mean size) in rev-vdW-DF2, 0.50 (55%) in r²SCAN+rVV10, 0.35 (39%) in optB88-vdW and 0.16 (18%) in RPBE. On average rev-vdW-DF2 put the 7 from the gas 0.56 eV (77%) too low, the 5 splittings on the surface 0.29 eV (31%) too low and the 3 recombinations 0.28 eV (22%) too high. In rev-vdW-DF2, 29 differences between them of over 0.2 eV (0.87 on average) were 58% off, and 86% had the right sign. So rev-vdW-DF2 missed our pass mark (0.2 eV and 25%, with differences under 50% off and 85% right in sign). RPBE met it. Trends between faces are barely tested. No measured case had a halogen, a precursor or a large ligand, or was on Mo or a silicide.", "A random 162 steps were searched again on PET-MAD alone, about three times as hard and from another seed. In rev-vdW-DF2 its top was over 0.1 eV lower (about 14% of a typical barrier) in 24, and that much higher in 11. Only 10 of the lower ones were converged saddles that lead to the products, and those were at most 0.5 eV lower.", "As a test of the program alone, VASP made r²SCAN+rVV10 single points on the same structures for 1099 steps of smaller fragments without spin. Its barriers differed from our DFT code's by a mean 0.004 eV (0.6% of their mean size), and by at most 0.03."], "outcome": "The top is a saddle that was converged on DFT's forces, with a negative curvature along its mode. DFT relaxations from its two sides gave the structures before and after it. Those could stop at 0.05 eV/Å, so either may be a shelf and no true minimum.", "top_above_the_reactants_eV": {"rev-vdW-DF2": 1.22, "r²SCAN+rVV10": 1.42, "optB88-vdW": 1.22, "RPBE": 1.27, "range": "0.20 eV, 16% of their mean size (0.20 eV without RPBE)"}, "reaction_energy_eV": {"rev-vdW-DF2": -0.09, "r²SCAN+rVV10": -0.01, "optB88-vdW": 0.01, "RPBE": 0.35, "range": "0.44 eV, 383% of their mean size (0.10 eV without RPBE)", "signs": "differ, but only by RPBE's"}, "rates": {"about": "By transition-state theory, at kT/h over the highest in free energy of the top and the two sides, with no tunnelling, diffusion or count of equivalent paths. Where two fragments meet, a constant is per site, and is to be multiplied by both coverages. The adsorbate's atoms vibrate harmonically on a rigid slab, with imaginary modes and those under 50 cm⁻¹ raised to that, which understates the entropy of what is loosely bound.", "°C": [200, 300, 400], "forward": {"rev-vdW-DF2_zero_point_change_to_the_top_eV": -0.06, "rev-vdW-DF2_prefactor_over_the_top_at_300_°C_per_s": "7.6e+12", "log10_rate_constant_per_s": {"rev-vdW-DF2": [0.5, 2.7, 4.2], "r²SCAN+rVV10": [-1.7, 0.9, 2.7], "optB88-vdW": [0.4, 2.7, 4.2], "RPBE": [-0.1, 2.2, 3.9], "range": [2.2, 1.8, 1.5], "range_without_RPBE": [2.2, 1.8, 1.5]}}, "backward": {"rev-vdW-DF2_zero_point_change_to_the_top_eV": 0.02, "rev-vdW-DF2_prefactor_over_the_top_at_300_°C_per_s": "4.0e+13", "log10_rate_constant_per_s": {"rev-vdW-DF2": [-0.6, 1.9, 3.7], "r²SCAN+rVV10": [-1.9, 0.8, 2.8], "optB88-vdW": [0.4, 2.8, 4.4], "RPBE": [3.6, 5.4, 6.6], "range": [5.5, 4.6, 3.8], "range_without_RPBE": [2.3, 2.0, 1.6]}}}, "in_rev-vdW-DF2": {"apart": {"SiF2N(CH3)2*": "N to 1 Ti; Si to 3 Ti; F to 1 Ti", "N(CH3)2*": "C to 1 Ti (×2); H to 1 Ti (×2); N to 3 Ti", "SiF2*": "F to 1 Ti (×2); Si to 3 Ti"}, "along_the_path": {"before": {"eV_against_the_top_on_the_structures_mesh": -1.23, "parting_N5–Si10_Å": 1.8, "bonded": "N to 1 Ti; Si to 3 Ti; F to 1 Ti"}, "top": {"eV_against_the_top_on_the_structures_mesh": 0.0, "parting_N5–Si10_Å": 3.37, "bonded": "N to 1 Si and 1 Ti; Si to 3 Ti; F to 1 Ti"}, "after": {"eV_against_the_top_on_the_structures_mesh": -0.12, "parting_N5–Si10_Å": 3.67, "bonded": "N to 1 Si and 1 Ti; Si to 3 Ti; F to 1 Ti"}}, "at_the_top": {"bonds_to_the_slab_Å": {"N5–Ti(s)": [2.03], "N5–Si(s)": [2.29], "Si10–Ti(s)": [2.42, 2.73, 2.89], "F12–Ti(s)": [2.14]}, "own_bonds_Å": {"C1–N5": 1.47, "N5–C6": 1.47, "Si10–F11": 1.62, "Si10–F12": 1.74}, "bader_charge_e": -1.27, "bader_charges_e": {"C1": 0.3, "N5": -1.15, "C6": 0.3, "Si10": 0.93, "F11": -0.86, "F12": -0.86}, "work_function_eV": {"clean": 4.54, "with_it": 4.61}, "d_band_centre_of_the_bonded_atoms_when_clean_eV": 0.95, "moment_of_the_cell_μB": {"clean": 2.07, "with_it": 1.17}, "largest_move_of_a_slab_atom_Å": 0.3, "wavenumbers_cm-1": "103i 92 97 99 136 149 174 180 197 201 230 248 276 306 366 504 558 799 898 1004 1060 1093 1100 1200 1374 1397 1414 1426 1433 1446 2889 2891 2949 2960 3023 3026", "structure_Å": "C1 0.00 0.00 2.65; H2 0.80 0.58 3.15; H3 0.46 -0.78 2.03; H4 -0.62 -0.48 3.43; N5 -0.84 0.89 1.83; C6 -1.27 2.01 2.68; H7 -1.78 2.78 2.08; H8 -1.97 1.65 3.45; H9 -0.41 2.47 3.19; Si10 -3.64 -0.98 1.80; F11 -3.05 -0.79 3.30; F12 -4.96 0.13 2.04; Ti(s) -1.76 0.38 0.09; Si(s) 0.50 1.71 0.16; Ti(s) -3.41 -2.37 -0.17; Ti(s) -5.04 0.41 -0.08"}}, "doubts": ["Some of these results are doubtful; see the notes after them."], "notes_on_the_results": {"doubts": ["SiF2N(CH3)2* has no spin in r²SCAN+rVV10, which would make the slab a stronger magnet. Its energy includes rev-vdW-DF2's change with spin less the clean slab's, of -0.02 eV.", "SiF2N(CH3)2* had the program's warning on its electronic state: unconfirmed state.", "N(CH3)2* has no spin in r²SCAN+rVV10, which would make the slab a stronger magnet. Its energy includes rev-vdW-DF2's change with spin less the clean slab's, of -0.04 eV.", "N(CH3)2* had the program's warning on its electronic state: unconfirmed state.", "SiF2* has no spin in r²SCAN+rVV10, which would make the slab a stronger magnet. Its energy includes rev-vdW-DF2's change with spin less the clean slab's, of -0.01 eV.", "SiF2* had the program's warning on its electronic state: unconfirmed state.", "The top has no spin in r²SCAN+rVV10, which would make the slab a stronger magnet. Its energy includes rev-vdW-DF2's change with spin less the clean slab's, of -0.01 eV.", "The top had the program's warning on its electronic state: unconfirmed state."]}, "run_times": ["a search for a fragment's poses with the learned potential PET-MAD (102 atoms): 988 s on 16 vCPUs (AMD EPYC).", "a search for a step's saddles with the learned potential PET-MAD (102 atoms): 800 s on 16 vCPUs (Intel Xeon).", "rev-vdW-DF2 search for a saddle and its ends in our DFT code, with the learned potential PET-MAD choosing the steps, 2 runs (102 atoms): 1,704 to 7,505 s each on 16 vCPUs (AMD EPYC).", "rev-vdW-DF2 relaxation of a slab in our DFT code (90 atoms): 360 s on 16 vCPUs (AMD EPYC).", "rev-vdW-DF2 single point on a slab in our DFT code, with a search for lower electronic states, 4 runs (90 to 102 atoms): 38 to 9,352 s each on 16 vCPUs (AMD EPYC, Intel Xeon).", "r²SCAN+rVV10 single point on a slab in our DFT code, with a search for lower electronic states, 2 runs (90 to 102 atoms): 334 to 406 s each on 16 vCPUs (Intel Xeon).", "optB88-vdW single point on a slab in our DFT code, with a search for lower electronic states (90 atoms): 889 s on 16 vCPUs (AMD EPYC).", "RPBE single point on a slab in our DFT code, with a search for lower electronic states (90 atoms): 1,175 s on 16 vCPUs (AMD EPYC).", "searches for saddles and their ends with a learned potential, and not DFT (102 atoms): 38 s on one shared H100.", "rev-vdW-DF2 single point on a slab in our DFT code, with a search for lower electronic states (102 atoms): 1,108 s on 32 vCPUs (AMD EPYC).", "optB88-vdW single point on a slab in our DFT code, with a search for lower electronic states (102 atoms): 1,073 s on 32 vCPUs (AMD EPYC).", "RPBE single point on a slab in our DFT code, with a search for lower electronic states (102 atoms): 1,243 s on 32 vCPUs (Intel Xeon).", "rev-vdW-DF2 force constants of an adsorbate by finite differences in our DFT code, 2 runs (102 atoms): 1,275 to 3,856 s each on 16 vCPUs (AMD EPYC, Intel Xeon)."]}